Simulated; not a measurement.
{"formula": "CaGa2Al6", "space_group": "P4/mmm", "property": "optical response and colour of a metal", "method": {"name": "r²SCAN", "program": "dft", "known_error": "In our tests on 21 metals, its reflectance near 633 nm missed the measured one by 4 percentage points in the median, but by 19 to 28 in copper, TiN and AuAl₂, and in an earlier test by 38 in VN."}, "notes": ["The spectrum is that of independent particles, without local fields or spin–orbit coupling. The free electrons' damping isn't calculated, but taken as 0.1 eV. The transitions between bands are smeared by 0.1 eV, and their lifetimes, which would smooth peaks and dips, are left out.", "A reflectance is a flat surface's at normal incidence, and the colour is that of its mirror reflection in daylight. They and ε are means over polarisations. The film is free-standing and has that mean ε, and the sunlight is AM1.5G. The sphere is far smaller than the wavelength, and a value for a range is a mean over photon energy. The dip is the lowest clear local minimum from 390 to 750 nm, and its place is only rough.", "The lowest plasmon is taken as the first energy at which ε₁ rises through zero with an ε₂ under 2, or under 5 if that zero is sharp. The strongest peak of energy loss can lie far higher. Over 8 eV ε₁ often grazes zero, so the plasmon can be many eV wide, and another zero could have counted. Its energy hasn't been tested against measurement."], "values": {"unscreened_plasma_energy_of_free_electrons_eV": 6.75, "least_unscreened_plasma_energy_over_polarisations_eV": 4.4, "polarisation_of_plasmon_and_onset": "across c", "lowest_plasmon_eV": 14.55, "interband_onset_eV": null, "reflectance_percent": {"450 nm": 76, "550 nm": 73, "633 nm": 72, "650 nm": 71}, "permittivity_at_633_nm": {"ε1": -18, "ε2": 43}, "dip_in_reflectance": {"wavelength_nm": 700, "reflectance_percent": 70}, "interband_ε2": {"0.5 eV": 63, "0.75 eV": 47, "1 eV": 50, "1.25 eV": 55, "1.5 eV": 47, "2 eV": 40, "3 eV": 18, "5 eV": 2.7}, "plasmonic_quality_−ε1/ε2_at_633_nm": 0.42, "colour_CIELAB": {"L*": 88, "a*": 0, "b*": -3, "C*": 3}, "sunlight_absorbed_by_an_opaque_piece_percent": 24, "daylight_through_a_10_nm_film_percent": 9, "width_of_hyperbolic_range_eV": 0.0, "absorption_of_a_small_sphere_in_water_um2_per_um3": {"400 to 700 nm": 6.7, "700 to 1350 nm": 2.6}, "mean_interband_ε2_from_800_to_2500_nm": 51}, "structure": {"cell": {"a": 4.091, "c": 9.686}, "sites": [["Ca", "1a", 0, 0, 0], ["Ga", "2h", 0.5, 0.5, 0.1281], ["Al", "1b", 0, 0, 0.5], ["Al", "1d", 0.5, 0.5, 0.5], ["Al", "4i", 0, 0.5, 0.2962]], "relaxed_in": "r²SCAN", "starting_structure": "a calculated one from the Alexandria database"}, "ground_state": {"method": "r²SCAN", "program": "dft", "energy_above_hull_meV_per_atom": 48, "magnetic_order": "none"}, "notes_on_the_results": {"notes": ["The free electrons' plasma energy is 6.75 eV (7.7 across c and 4.4 along c). The plasmon is given for light polarised across c, where the crystal conducts best. With the transitions between bands, the lowest plasmon lies at 14.55 eV, where that polarisation's ε₁ rises through zero and ε₂, with the free electrons' part, is 0.07.", "For light polarised across c, the ε₂ of the transitions between bands is already over 1 at 0.3 eV, the lowest energy that is looked at, so no onset is given. A clear window, in which it stays under 1 just above the plasmon, is looked for only where the plasmon lies under 5 eV.", "At 633 nm, depending on the polarisation, it reflects 70% across c and 76% along c, a contrast of 6 points.", "The absorption of a small sphere of it in water has no strong, clear peak between 0.5 and 5 eV, but rises to 51 μm² per μm³ by 5 eV. The sphere's plasmon needs ε₁ near −3.5 and a small ε₂.", "From 0.52 eV to 1.42 eV, ε₁ is negative for one polarisation and positive for another. But to count as hyperbolic it has to be larger in size than ε₂ in both, and no such range is 0.05 eV wide. Within that stretch it comes nearest at 0.96 eV, where ε is −56 + 48i across c and 44 + 66i along c."]}, "run_times": {"this_property": ["r²SCAN single point with independent-particle optics (9 atoms, 384 k-points, 192-point k-mesh for the optics, 83 bands, k·p interpolation between the k-points): 44 s on 4 vCPUs (AMD EPYC)."]}}